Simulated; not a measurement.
{"formula": "Zn2Sn2SbP3", "space_group": "C2", "property": "Seebeck coefficient against doping and temperature", "of": {"carriers": "holes"}, "method": {"name": "Boltzmann equation at a constant relaxation time, on HSE06's bands with spin–orbit coupling, as our own script fitted them to its levels and r²SCAN's", "program": "The DFT code and BoltzTraP2 26.3.1", "known_error": "In our tests on 16 doped crystals with gaps under 1 eV in r²SCAN, it missed 66 measured coefficients by 20 μV/K in the median, and nine in ten by under 70."}, "notes": ["BoltzTraP2 interpolated the bands from 477 k-points that symmetry leaves distinct, and misses further points near the edges by about 1 meV.", "Each mass is that of one parabolic band with as many holes and the same conductivity or Seebeck coefficient.", "The values without an axis are for grains of all orientations side by side. In so low a symmetry the axes are the conductivity's principal ones, which are found anew at each doping and temperature.", "While one sign of carrier conducts, the coefficient depends on how the relaxation time changes with energy, and not on its length. The second set of values has scattering in proportion to the density of states, which in doped crystals missed measurements by more, nearly always falling short, and sometimes had the wrong sign.", "Doping only moves the Fermi level in the static crystal's bands, which is crude at 10²¹ per cm³. Phonon drag and polarons are left out, and whether the crystal can be so doped or so heated isn't calculated.", "The remaining notes are on the crystal's structure and ground state.", "Without spin–orbit coupling, a narrow gap in r²SCAN+rVV10 of a compound of Sb, Te, Hg or Tl can be too wide as well as too narrow."], "caution": "Some of these results are doubtful; see the notes after them.", "structure": {"cell": {"a": 12.957, "b": 5.784, "c": 5.799, "beta": 116.56}, "sites": [["Zn", "4c", 0.1353, 0, 0.8619], ["Sn", "4c", 0.1284, 0.5349, 0.3912], ["Sb", "2a", 0, 0.2332, 0], ["P", "2b", 0, 0.7947, 0.5], ["P", "4c", 0.25, 0.2703, 0.7678]], "relaxed_in": "r²SCAN+rVV10", "starting_structure": "a calculated one from the Open Quantum Materials Database"}, "values": {"net_doping_per_cm3": [1e+18, 1e+19, 1e+20, 1e+21], "seebeck_coefficient_microvolt_per_K": {"300 K": [366, 191, 92, 38], "600 K": [512, 322, 170, 73], "900 K": [598, 408, 232, 104]}, "seebeck_coefficient_with_scattering_by_density_of_states_microvolt_per_K": {"300 K": [280, 105, 29, 14], "600 K": [397, 208, 73, 26], "900 K": [450, 284, 121, 39]}, "seebeck_coefficient_by_axis_microvolt_per_K": {"best conducting": {"300 K": [358, 180, 80, 32], "600 K": [492, 302, 152, 64], "900 K": [576, 384, 211, 93]}, "second": {"300 K": [379, 208, 102, 39], "600 K": [532, 340, 179, 75], "900 K": [611, 421, 240, 106]}, "third": {"300 K": [396, 226, 124, 48], "600 K": [570, 378, 212, 89], "900 K": [649, 463, 276, 124]}}, "conductivity_over_relaxation_time_1e18_per_ohm_m_s": {"300 K": [0.097, 0.88, 6.6, 53], "600 K": [0.074, 0.72, 6.4, 52], "900 K": [0.065, 0.64, 6.0, 51]}, "conductivity_over_relaxation_time_by_axis_1e18_per_ohm_m_s": {"best conducting": {"300 K": [0.19, 1.7, 11, 69], "600 K": [0.13, 1.3, 10, 67], "900 K": [0.1, 1.0, 9.1, 65]}, "second": {"300 K": [0.072, 0.67, 6.2, 54], "600 K": [0.064, 0.63, 6.1, 53], "900 K": [0.06, 0.6, 5.8, 52]}, "third": {"300 K": [0.023, 0.22, 2.6, 36], "600 K": [0.025, 0.26, 2.8, 36], "900 K": [0.029, 0.29, 3.1, 36]}}, "undoped_seebeck_coefficient_microvolt_per_K": {"600 K": -376, "900 K": -229}, "undoped_seebeck_coefficient_with_scattering_by_density_of_states_microvolt_per_K": {"600 K": -776, "900 K": -508}, "undoped_seebeck_coefficient_by_axis_microvolt_per_K": {"best conducting": {"600 K": -160, "900 K": -106}, "second": {"600 K": -443, "900 K": -264}, "third": {"600 K": -689, "900 K": -403}}, "undoped_conductivity_over_relaxation_time_1e18_per_ohm_m_s": {"600 K": 0.00015, "900 K": 0.0079}, "undoped_conductivity_over_relaxation_time_by_axis_1e18_per_ohm_m_s": {"best conducting": {"600 K": 0.00019, "900 K": 0.01}, "second": {"600 K": 0.00014, "900 K": 0.0079}, "third": {"600 K": 0.0001, "900 K": 0.0056}}, "undoped_carriers_of_each_sign_per_cm3": {"600 K": 570000000000000.0, "900 K": 4e+16}, "fermi_level_below_the_valence_band_top_eV": {"300 K": [-0.04, 0.03, 0.15, 0.41], "600 K": [-0.16, -0.04, 0.12, 0.4], "900 K": [-0.31, -0.13, 0.07, 0.38]}, "conductivity_mass_in_electron_masses": {"300 K": [0.29, 0.32, 0.43, 0.53], "600 K": [0.38, 0.39, 0.44, 0.54], "900 K": [0.44, 0.44, 0.47, 0.55]}, "seebeck_mass_in_electron_masses": {"300 K": [0.37, 0.41, 0.71, 1.3], "600 K": [0.58, 0.61, 0.79, 1.3], "900 K": [0.78, 0.79, 0.9, 1.3]}, "highest_power_factor_over_relaxation_time_1e10_W_per_m_K2_s": {"300 K": 7.6, "600 K": 28, "900 K": 55}, "doping_at_that_power_factor_per_cm3": {"300 K": 1e+21, "600 K": 1e+21, "900 K": 1e+21}, "seebeck_coefficient_at_that_power_factor_microvolt_per_K": {"300 K": 38, "600 K": 73, "900 K": 104}, "with_a_coefficient_of_at_least_100_microvolt_per_K": {"highest_power_factor_over_relaxation_time_1e10_W_per_m_K2_s": {"300 K": 5.2, "600 K": 25}, "doping_at_that_power_factor_per_cm3": {"300 K": 8e+19, "600 K": 4e+20}, "seebeck_coefficient_at_that_power_factor_microvolt_per_K": {"300 K": 100, "600 K": 100}}, "gap_of_these_bands_eV": 1.0}, "ground_state": {"method": "r²SCAN+rVV10", "program": "dft", "energy_above_hull_meV_per_atom": 32, "magnetic_order": "none"}, "notes_on_the_results": {"notes": ["The bands are r²SCAN's, corrected by a fit to HSE06's own levels at 48 k-points. Near the edges the fit misses a point that is left out of it by about 3 meV, on average.", "The bands have a gap of 1.00 eV, against a gap of 0.64 eV in r²SCAN with spin–orbit coupling. HSE06 was made self-consistent on a thin k-mesh, which can widen a narrow gap by about 0.05 eV.", "Within 0.3 eV of their top, the valence bands have maxima at Γ (one valley) and at Γ (one valley, 0.14 eV lower).", "The undoped values hang on the gap, and the coefficient above all on the assumption that electrons and holes have the same relaxation time. At 600 and 900 K they hold only for a perfect crystal, since a real one's defects can outnumber so few carriers. At 600 K the coefficient can be tens of μV/K off, since the sums count no state over 18 kT from the Fermi level. At 300 K the gap is too wide for the sums to give them.", "The highest power factor is sought among the dopings of 10¹⁷ to 10²¹ per cm³ that give the coefficient the carriers' own sign, and leave the Fermi level within 0.5 eV of the gap. At 300, 600 and 900 K it is still rising at one of those limits. At 300 and 600 K its coefficient is under 100 μV/K in size, so the carriers' own conduction of heat would leave a poor thermoelectric."]}, "run_times": {"this_property": ["r²SCAN single point, 2 runs (8 atoms): 7 s (48 k-points) and 11 s (200 k-points) on 4 vCPUs (AMD EPYC).", "r²SCAN single point with band energies (8 atoms, 128 k-points, bands at 194 k-points): 10 s on 16 vCPUs (AMD EPYC).", "r²SCAN single point with band energies (8 atoms, 128 k-points, bands at 5 k-points): 9 s on 4 vCPUs (AMD EPYC).", "r²SCAN+SOC single point with band energies, 7 runs (8 atoms, 96 k-points): from 14 s (bands at 10 k-points) to 52 s (bands at 101 k-points) on 16 vCPUs, summing to 4.4 min.", "Gaussian-process model of a hybrid's correction to the bands, 3 runs: 2 to 4 s each on 4 vCPUs (AMD EPYC), summing to 9 s.", "HSE06+SOC single point with band energies, 2 runs (8 atoms, 3×3×3 k-mesh, light settings): 2.9 min (bands at 17 k-points) and 3.1 min (bands at 21 k-points) on 16 vCPUs (AMD EPYC).", "BoltzTraP2, band interpolation and Boltzmann transport (8 atoms, 14 bands, 477 irreducible k-points): 26 s on 4 vCPUs (AMD EPYC).", "BoltzTraP2, band interpolation and search for valleys (8 atoms, 14 bands, 477 irreducible k-points): 22 s on 4 vCPUs (AMD EPYC).", "Together these used 2.9 vCPU-hours."]}}